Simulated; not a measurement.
{"formula": "EuIrGe2", "space_group": "Cmcm", "property": "shifts of the vibrations at Γ with pressure", "method": {"name": "harmonic modes at Γ, from force constants by displacements in r²SCAN, in cells with 2% less and more volume, with the shape and atoms relaxed, in the same magnetic order", "program": "The DFT code, with our own scripts for the modes and their slopes", "known_error": "In our only test on a metal, Sb, the slope was nearly twice the measured one, while in 14 insulators without moments, half of 62 measured slopes, all under 10 cm⁻¹ per GPa, were met within 0.4."}, "notes": ["A Grüneisen parameter is −d ln ν/d ln V, and a slope is that times the frequency over the bulk modulus, both at zero pressure and 0 K.", "Under 50 cm⁻¹ neither a Grüneisen parameter nor a slope counts as a value, since a small error in the forces can change them much.", "In our tests, two codes' Grüneisen parameters differed by up to 0.15 for lines above 170 cm⁻¹, and mostly by up to 0.4 for those from 90 to 150, and none under 90 was compared. For a line near 90 cm⁻¹ that pressure softens fast, they were −5.9 and −4.4.", "In our tests on 20 non-magnetic metals in r²SCAN, 1.5 times the k-points along each axis changed the highest line's Grüneisen parameter by 3% or less in 18, and by 10 and 14% in the other two.", "The magnetic order lowers the symmetry, and so splits some lines. Their means are given.", "The k-points can move a metal's low modes far: in our tests a denser mesh raised one by half in one metal, and made a large imaginary one real in another.", "The values leave out spin–orbit coupling.", "The remaining notes are on the crystal's structure and ground state.", "r²SCAN puts Eu's filled 4f levels too high, which narrows the gap of a compound of divalent Eu or closes it, and its volume can be 5% too small. It also binds trivalent Eu too weakly, by about 0.6 eV for each Eu atom beyond its usual error, in our test against measurement.", "r²SCAN can choose the wrong magnetic order in a metal."], "caution": "Some of these results are doubtful; see the notes after them.", "values": {"highest_mode_slope_cm-1_per_GPa": 4.4, "highest_mode_gruneisen_parameter": 1.7, "least_gruneisen_parameter_of_modes_from_50_cm-1": 0.0, "modes": [{"frequency_cm-1": 43, "symmetry": "B1g", "allowed_in": "Raman", "gruneisen_parameter": null, "slope_cm-1_per_GPa": null, "kinetic_energy_and_motion": "Ge 66%, Eu 32%"}, {"frequency_cm-1": 67, "symmetry": "B3u", "allowed_in": "infrared", "gruneisen_parameter": 1.0, "slope_cm-1_per_GPa": 0.7, "kinetic_energy_and_motion": "Ge 39%, Ir 34%, Eu 26%"}, {"frequency_cm-1": 69, "symmetry": "B1g", "allowed_in": "Raman", "gruneisen_parameter": 0.0, "slope_cm-1_per_GPa": 0.0, "kinetic_energy_and_motion": "Ir 77%, Ge 20%"}, {"frequency_cm-1": 69, "symmetry": "B1u", "allowed_in": "infrared", "gruneisen_parameter": 0.7, "slope_cm-1_per_GPa": 0.5, "kinetic_energy_and_motion": "Ge 43%, Ir 35%, Eu 22%"}, {"frequency_cm-1": 80, "symmetry": "B3g", "allowed_in": "Raman", "gruneisen_parameter": 1.8, "slope_cm-1_per_GPa": 1.5, "kinetic_energy_and_motion": "Eu 88%"}, {"frequency_cm-1": 87, "symmetry": "B3g", "allowed_in": "Raman", "gruneisen_parameter": 1.1, "slope_cm-1_per_GPa": 1.0, "kinetic_energy_and_motion": "Ir 70%, Ge 20%"}, {"frequency_cm-1": 90, "symmetry": "Ag", "allowed_in": "Raman", "gruneisen_parameter": 1.6, "slope_cm-1_per_GPa": 1.5, "kinetic_energy_and_motion": "Eu 99%"}, {"frequency_cm-1": 98, "symmetry": "B2u", "allowed_in": "infrared", "gruneisen_parameter": 1.6, "slope_cm-1_per_GPa": 1.6, "kinetic_energy_and_motion": "Eu 67%, Ir 25%"}, {"frequency_cm-1": 103, "symmetry": "B1g", "allowed_in": "Raman", "gruneisen_parameter": 1.4, "slope_cm-1_per_GPa": 1.5, "kinetic_energy_and_motion": "Eu 64%, Ge 35%"}, {"frequency_cm-1": 110, "symmetry": "B1u", "allowed_in": "infrared", "gruneisen_parameter": 1.8, "slope_cm-1_per_GPa": 2.0, "kinetic_energy_and_motion": "Ge 52%, Eu 47%"}, {"frequency_cm-1": 122, "symmetry": "B3u", "allowed_in": "infrared", "gruneisen_parameter": 1.8, "slope_cm-1_per_GPa": 2.3, "kinetic_energy_and_motion": "Ge 56%, Eu 43%"}, {"frequency_cm-1": 138, "symmetry": "Ag", "allowed_in": "Raman", "gruneisen_parameter": 1.4, "slope_cm-1_per_GPa": 2.0, "kinetic_energy_and_motion": "Ir 80%, Ge 20%"}, {"frequency_cm-1": 161, "symmetry": "Ag", "allowed_in": "Raman", "gruneisen_parameter": 1.5, "slope_cm-1_per_GPa": 2.4, "kinetic_energy_and_motion": "Ge 96%; stretches Ir–Ge"}, {"frequency_cm-1": 185, "symmetry": "B2u", "allowed_in": "infrared", "gruneisen_parameter": 1.46, "slope_cm-1_per_GPa": 2.8, "kinetic_energy_and_motion": "Ge 98%; stretches Ir–Ge"}, {"frequency_cm-1": 192, "symmetry": "B3u", "allowed_in": "infrared", "gruneisen_parameter": 2.14, "slope_cm-1_per_GPa": 4.2, "kinetic_energy_and_motion": "Ge 75%, Ir 25%; stretches Ir–Ge"}, {"frequency_cm-1": 194, "symmetry": "B3g", "allowed_in": "Raman", "gruneisen_parameter": 2.95, "slope_cm-1_per_GPa": 5.9, "kinetic_energy_and_motion": "Ge 98%"}, {"frequency_cm-1": 210, "symmetry": "B1u", "allowed_in": "infrared", "gruneisen_parameter": 1.23, "slope_cm-1_per_GPa": 2.6, "kinetic_energy_and_motion": "Ge 76%, Ir 24%; stretches Ir–Ge"}, {"frequency_cm-1": 228, "symmetry": "B1g", "allowed_in": "Raman", "gruneisen_parameter": 1.96, "slope_cm-1_per_GPa": 4.6, "kinetic_energy_and_motion": "Ge 78%, Ir 21%; stretches Ir–Ge"}, {"frequency_cm-1": 230, "symmetry": "B2u", "allowed_in": "infrared", "gruneisen_parameter": 1.62, "slope_cm-1_per_GPa": 3.8, "kinetic_energy_and_motion": "Ge 64%, Ir 35%; stretches Ir–Ge"}, {"frequency_cm-1": 241, "symmetry": "B3g", "allowed_in": "Raman", "gruneisen_parameter": 1.33, "slope_cm-1_per_GPa": 3.3, "kinetic_energy_and_motion": "Ge 79%, Ir 20%; stretches Ir–Ge"}, {"frequency_cm-1": 253, "symmetry": "Ag", "allowed_in": "Raman", "gruneisen_parameter": 1.7, "slope_cm-1_per_GPa": 4.4, "kinetic_energy_and_motion": "Ge 84%, Ir 16%; stretches Ir–Ge"}], "bulk_modulus_GPa": 98, "percent_change_of_axes_for_1_percent_of_volume": {"a": 0.44, "b": 0.18, "c": 0.38}}, "structure": {"cell": {"a": 4.43, "b": 17.299, "c": 4.281}, "sites": [["Eu", "4c", 0, 0.1068, 0.25], ["Ir", "4c", 0, 0.3199, 0.25], ["Ge", "4c", 0, 0.4588, 0.25], ["Ge", "4c", 0, 0.7518, 0.25]], "relaxed_in": "r²SCAN", "starting_structure": "a calculated one from the Materials Project"}, "ground_state": {"method": "r²SCAN", "program": "dft", "energy_above_hull_meV_per_atom": 0, "magnetic_order": "antiferromagnetic"}, "notes_on_the_results": {"notes": ["If it's really a metal, free electrons largely hide the infrared lines.", "A separate calculation of its harmonic spectrum, by frozen waves, found no imaginary mode at its own wavevectors."]}, "run_times": {"this_property": ["r²SCAN relaxation in a fixed cell, 9 runs (16 atoms, 294 k-points, spin-polarised): from 61 s (2 steps) to 2.4 min (5 steps) on 16 vCPUs (AMD EPYC), summing to 13 min.", "r²SCAN finite-difference Γ-point phonons with their ground state, 3 runs (16 atoms, 294 k-points, spin-polarised): 1.7 to 2.1 h each on 16 vCPUs (Intel Xeon), summing to 5.8 h.", "Together these used 96 vCPU-hours."]}}